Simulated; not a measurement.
{"formula": "C14H15NO3S", "space_group": "P2_1", "property": "electric field gradients and quadrupole couplings", "method": {"name": "r²SCAN+rVV10", "program": "dft", "known_error": "In our tests on 74 crystals, 83 quadrupole couplings of various elements lay typically 10% from the measured ones, and within 25% four times in five, though small ones can be far off."}, "notes": ["The gradients are for atoms at rest. Vzz is the tensor's principal value of largest size. A coupling is the size of eQVzz/h, for the isotope's tabulated quadrupole moment Q (Stone, IAEA, INDC(NDS)-0833, 2021). A site's number counts its element's sites in the structure's order.", "Our tests had no ²H, and no ¹⁴N in a molecule. Where water or a CH₃, NH₃ or NH₄ group turns, a measured coupling is an average, and can be far smaller.", "The remaining notes are on the crystal's structure and ground state.", "In a crystal of molecules, the gap in r²SCAN+rVV10 was typically 35 to 45% narrower than by G₀W₀ in our tests."], "caution": "The crystal's structure or ground state is in some doubt; see the notes after the results.", "structure": {"cell": {"a": 8.404, "b": 5.213, "c": 15.14, "beta": 100.31}, "sites": [["C", "2a", 0.0189, 0, 0.1923], ["C", "2a", 0.0277, 0.0811, 0.9229], ["C", "2a", 0.1274, 0.6417, 0.1201], ["C", "2a", 0.1499, 0.8536, 0.1772], ["C", "2a", 0.1356, 0.4378, 0.8521], ["C", "2a", 0.1606, 0.5873, 0.5014], ["C", "2a", 0.161, 0.2283, 0.9105], ["C", "2a", 0.2148, 0.573, 0.4205], ["C", "2a", 0.2073, 0.7916, 0.5599], ["C", "2a", 0.1883, 0.0028, 0.6964], ["C", "2a", 0.3191, 0.7603, 0.3978], ["C", "2a", 0.3089, 0.9818, 0.5365], ["C", "2a", 0.3271, 0.1553, 0.9573], ["C", "2a", 0.3659, 0.9634, 0.4561], ["H", "2a", 0.0389, 0.1612, 0.2379], ["H", "2a", 0.0809, 0.4417, 0.5202], ["H", "2a", 0.0459, 0.9181, 0.968], ["H", "2a", 0.2302, 0.5285, 0.109], ["H", "2a", 0.1794, 0.4124, 0.3758], ["H", "2a", 0.1235, -0.0257, 0.7517], ["H", "2a", 0.2384, 0.5509, 0.8406], ["H", "2a", 0.1495, 0.1844, 0.6632], ["H", "2a", 0.3184, 1.0096, 0.7224], ["H", "2a", 0.3234, 0.0516, 0.0195], ["H", "2a", 0.385, 0.0309, 0.9141], ["H", "2a", 0.3469, 0.1417, 0.5806], ["H", "2a", 0.4051, 0.3227, 0.9716], ["H", "2a", 0.3899, 0.5457, 0.2974], ["H", "2a", 0.4494, 0.106, 0.4394], ["O", "2a", 0.1472, 0.7907, 0.6375], ["O", "2a", 0.3462, 0.184, 0.2677], ["O", "2a", 0.4576, 0.8578, 0.1746], ["N", "2a", 0.3888, 0.731, 0.3192], ["S", "2a", 0.347, 0.9266, 0.233]], "relaxed_in": "r²SCAN+rVV10", "starting_structure": "a measured one from the Crystallography Open Database"}, "values": {"sites": {"C1": {"Vzz_1e21_V_per_m2": 3.16, "asymmetry": 0.19}, "C2": {"Vzz_1e21_V_per_m2": 2.84, "asymmetry": 0.01}, "C3": {"Vzz_1e21_V_per_m2": 3.02, "asymmetry": 0.21}, "C4": {"Vzz_1e21_V_per_m2": -2.11, "asymmetry": 0.2}, "C5": {"Vzz_1e21_V_per_m2": 2.76, "asymmetry": 0.06}, "C6": {"Vzz_1e21_V_per_m2": 2.17, "asymmetry": 0.2}, "C7": {"Vzz_1e21_V_per_m2": 3.48, "asymmetry": 0.18}, "C8": {"Vzz_1e21_V_per_m2": 2.71, "asymmetry": 0.14}, "C9": {"Vzz_1e21_V_per_m2": -3.52, "asymmetry": 0.15}, "C10": {"Vzz_1e21_V_per_m2": 4.41, "asymmetry": 0.04}, "C11": {"Vzz_1e21_V_per_m2": -2.72, "asymmetry": 0.57}, "C12": {"Vzz_1e21_V_per_m2": 2.09, "asymmetry": 0.23}, "C13": {"Vzz_1e21_V_per_m2": 0.81, "asymmetry": 0.58}, "C14": {"Vzz_1e21_V_per_m2": 2.86, "asymmetry": 0.08}, "H1": {"Vzz_1e21_V_per_m2": 2.9, "asymmetry": 0.07, "isotope": "2H", "quadrupole_coupling_size_MHz": 0.2, "highest_NQR_line_MHz": 0.153}, "H2": {"Vzz_1e21_V_per_m2": 2.87, "asymmetry": 0.06, "isotope": "2H", "quadrupole_coupling_size_MHz": 0.199, "highest_NQR_line_MHz": 0.152}, "H3": {"Vzz_1e21_V_per_m2": 2.84, "asymmetry": 0.07, "isotope": "2H", "quadrupole_coupling_size_MHz": 0.196, "highest_NQR_line_MHz": 0.151}, "H4": {"Vzz_1e21_V_per_m2": 2.85, "asymmetry": 0.06, "isotope": "2H", "quadrupole_coupling_size_MHz": 0.197, "highest_NQR_line_MHz": 0.151}, "H5": {"Vzz_1e21_V_per_m2": 2.87, "asymmetry": 0.06, "isotope": "2H", "quadrupole_coupling_size_MHz": 0.198, "highest_NQR_line_MHz": 0.152}, "H6": {"Vzz_1e21_V_per_m2": 2.8, "asymmetry": 0.09, "isotope": "2H", "quadrupole_coupling_size_MHz": 0.193, "highest_NQR_line_MHz": 0.149}, "H7": {"Vzz_1e21_V_per_m2": 2.84, "asymmetry": 0.07, "isotope": "2H", "quadrupole_coupling_size_MHz": 0.196, "highest_NQR_line_MHz": 0.151}, "H8": {"Vzz_1e21_V_per_m2": 2.68, "asymmetry": 0.08, "isotope": "2H", "quadrupole_coupling_size_MHz": 0.185, "highest_NQR_line_MHz": 0.143}, "H9": {"Vzz_1e21_V_per_m2": 2.69, "asymmetry": 0.07, "isotope": "2H", "quadrupole_coupling_size_MHz": 0.186, "highest_NQR_line_MHz": 0.143}, "H10": {"Vzz_1e21_V_per_m2": 2.77, "asymmetry": 0.03, "isotope": "2H", "quadrupole_coupling_size_MHz": 0.191, "highest_NQR_line_MHz": 0.145}, "H11": {"Vzz_1e21_V_per_m2": 2.78, "asymmetry": 0.04, "isotope": "2H", "quadrupole_coupling_size_MHz": 0.192, "highest_NQR_line_MHz": 0.146}, "H12": {"Vzz_1e21_V_per_m2": 2.89, "asymmetry": 0.09, "isotope": "2H", "quadrupole_coupling_size_MHz": 0.199, "highest_NQR_line_MHz": 0.154}, "H13": {"Vzz_1e21_V_per_m2": 2.83, "asymmetry": 0.04, "isotope": "2H", "quadrupole_coupling_size_MHz": 0.196, "highest_NQR_line_MHz": 0.149}, "H14": {"Vzz_1e21_V_per_m2": 3.21, "asymmetry": 0.19, "isotope": "2H", "quadrupole_coupling_size_MHz": 0.222, "highest_NQR_line_MHz": 0.177}, "H15": {"Vzz_1e21_V_per_m2": 2.85, "asymmetry": 0.06, "isotope": "2H", "quadrupole_coupling_size_MHz": 0.197, "highest_NQR_line_MHz": 0.151}, "O1": {"Vzz_1e21_V_per_m2": 17.4, "asymmetry": 0.73, "isotope": "17O", "quadrupole_coupling_size_MHz": 10.7, "highest_NQR_line_MHz": 2.97}, "O2": {"Vzz_1e21_V_per_m2": 12.1, "asymmetry": 0.16, "isotope": "17O", "quadrupole_coupling_size_MHz": 7.48, "highest_NQR_line_MHz": 2.23}, "O3": {"Vzz_1e21_V_per_m2": 11.6, "asymmetry": 0.24, "isotope": "17O", "quadrupole_coupling_size_MHz": 7.15, "highest_NQR_line_MHz": 2.12}, "N": {"Vzz_1e21_V_per_m2": -9.84, "asymmetry": 0.32, "Vzz_axis": "at 72° to the line to its nearest atom, an H", "isotope": "14N", "quadrupole_coupling_size_MHz": 4.86, "highest_NQR_line_MHz": 4.03}, "S": {"Vzz_1e21_V_per_m2": 3.46, "asymmetry": 0.32, "isotope": "33S", "quadrupole_coupling_size_MHz": 5.8, "highest_NQR_line_MHz": 2.95}}}, "ground_state": {"method": "r²SCAN+rVV10", "program": "dft", "energy_above_hull_meV_per_atom": 211, "magnetic_order": "none"}, "notes_on_the_results": {"notes": ["By Löwdin's projections, N's p orbital along the axis of Vzz holds 1.73 electrons, and the two across it 1.24 each on average. These counts move charge from anions to cations, so they compare only between sites with like neighbours, and to about 0.03 electron. In our tests such counts followed large changes of a gradient, but not always those of about 10%.", "The remaining notes are on the crystal's structure and ground state.", "The crystal's relaxation moved far from the starting structure.", "Its volume ends 8% smaller and its cell's a ends 8% shorter than in the measured structure from which it began. The calculation leaves out thermal and zero-point expansion."]}, "run_times": {"this_property": ["r²SCAN+rVV10 single point with electric field gradients (68 atoms, 60 k-points): 50 s on 16 vCPUs (Intel Xeon).", "r²SCAN+rVV10 single point (68 atoms, 60 k-points): 40 s on 16 vCPUs (AMD EPYC).", "Together these used 24 vCPU-minutes."]}}